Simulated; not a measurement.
{"material": "P6₃/mmc Ru(10-11) on P4/mbm Mo₃B₂(110)", "family": "joints between two conductors", "design": {"substrate": "Mo3B2", "film": "Ru", "fit": 1}, "method": "One abrupt interface between two stoichiometric slabs in vacuum, at 0 K, with the film strained to the substrate. Indices are on the axes of each space group's standard setting. Each crystal was relaxed beforehand in r²SCAN+rVV10 in VASP. The learned potential PET-MAD ranked its faces and endings, and with D3 chose the arrangement, and but for magnetic metals and some other magnets set the film's thinning and inner displacements and each slab's far face, which DFT holds as they are. r²SCAN+rVV10 in our DFT code (PAW, 480 eV, dipole correction) relaxed up to 6 Å on each side of the interface, and the same atoms of each slab alone, for up to three pairs of endings. The values are those of the pair with the highest work of separation less the cost of its two cuts, which is the potential's less what the bare slabs gain in DFT.", "check_against_measurements": {"summary": "The works were compared with published values for 30 pairs. The 6 pairs of solid elements, whose values rest on estimated surface energies, were 0.27 J/m² off (root mean square), but the 24 of a metal on a carbide, nitride or boride, mostly measured as liquid drops and then raised by 28% (the median by which the solid metals' calculated surface energies exceed their liquids' measured surface tensions), were 1.3 J/m² too high on average, and their differences hardly beat predicting none (1.15 against 1.26 J/m²). The work functions of 41 faces, nearly all of elements, were 0.31 eV off, and 0.11 eV too low on average. Works between other compounds, and the distance, are unchecked. About a fifth of the library was added after this comparison: most of its magnets, ordered alloys and semimetals, every crystal of over 24 atoms, and those with Pr, Nd or a noble gas.", "properties": {"work of separation": {"bar": "missed, with an error in a change of 1.18 J/m², against a bar of 0.45 and 1.44 for predicting no change", "least_change_taken_as_resolved": "1.45 J/m²"}, "contact potential": {"bar": "missed, with an error in a change of 0.41 eV, against a bar of 0.30 and 0.82 for predicting no change", "least_change_taken_as_resolved": "0.45 eV"}}}, "warnings": ["Nothing tests how far the two crystals would react in time, or whether this interface could be grown. Other faces, endings or oxygen contents can give very different values."], "substrate": {"formula": "Mo3B2", "space_group": "P4/mbm", "lattice_lengths_A": [6.01, 6.01, 3.142], "face": "(110)", "cells_in_the_ending": 1, "outer_planes_before_relaxing": "Mo, Mo₂ at 0.7 Å, Mo at 1.3 Å, B at 1.8 Å", "on_the_relaxed_bare_face": "each element's outermost atom lies at a depth of 0.0 Å for Mo and 1.6 Å for B", "bare_work_function_eV": 4.91}, "film": {"formula": "Ru", "space_group": "P6_3/mmc", "lattice_lengths_A": [2.699, 2.699, 4.267], "face": "(10-11)", "cells_in_the_ending": 1, "outer_planes_before_relaxing": "Ru, Ru at 0.3 Å, Ru at 2.1 Å, Ru at 2.4 Å", "note": "The lattice lengths are the unstrained crystal's, and the bare levels the strained film's.", "bare_work_function_eV": 5.03}, "fit": "4 cells of Ru(10-11) on 2 of Mo₃B₂(110), with [01-1-1] along [001], in 53.4 Å² and 108 atoms; the film is strained by +4.7% and −2.9% in the plane and −0.4% along its normal", "values": {"work_of_separation_J_per_m2": 6.22, "shortest_distance_across_A": 2.47, "contact_potential_eV": 0.12}, "standard_errors": {"work_of_separation_J_per_m2": 0.07, "contact_potential_eV": 0.07, "shortest_distance_across_A": 0.24}, "definitions": {"work_of_separation_J_per_m2": "The energy to part the interface into two relaxed slabs, with the film still strained.", "shortest_distance_across_A": "The shortest distance between an atom of the substrate and one of the film.", "contact_potential_eV": "The film's work function less the substrate's, on the bare faces that join.", "standard_errors": "Rough allowances for tied endings, a field in a slab, charge in r²SCAN's bands or a semimetal's gap on the k-mesh. They aren't statistical, and leave out the method's own error."}, "search": ["the learned potential PET-MAD, with D3's dispersion, relaxed 30 placings of 3 pairs of endings, and has a work of separation of 6.32 J/m² for this one", "Mo₃B₂ ends, before relaxing and in one cell of its face, in Mo, Mo₂ at 0.7 Å, Mo at 1.3 Å, B at 1.8 Å", "Ru ends, before relaxing and in one cell of its face, in Ru, Ru at 0.3 Å, Ru at 2.1 Å, Ru at 2.4 Å"], "other_endings": ["in the same DFT with Mo₃B₂ ending in B, Mo₂B₂ at 1.0 Å, B at 1.9 Å, Mo at 2.4 Å, which ranks 0.14 J/m² behind: contact potential −0.03 eV and work of separation 6.07 J/m², with a bare work function of 5.06 eV for Mo₃B₂ and Ru–B nearest across (its joined cell's furthest atom, of Ru, moved 0.69 Å)", "in the same DFT with Mo₃B₂ ending in B, Mo at 0.5 Å, Mo₂ at 1.2 Å, Mo at 1.8 Å, which ranks 0.17 J/m² behind: contact potential −0.03 eV and work of separation 6.25 J/m², with a bare work function of 5.06 eV for Mo₃B₂ and Ru–B nearest across (its joined cell's furthest atom, of Ru, moved 0.47 Å)", "another pair of endings ties with the first, in this ranking or in the potential's alone, so its values could have come first"], "bonding": "shortest distance across 2.47 Å (Ru–Mo, the film's atom first); contacts within 1.17 times their covalent radii and 0.7 Å of both atoms' shortest: Ru–Mo 48.7 per nm² at 2.47–3.27 Å", "structure": {"cell_A": [[6.284, 0.0, 0.0], [0.0, 8.5, 0.0], [0.0, 0.0, 38.4]], "symbols": "B Mo Mo B B B Mo Mo Mo Mo B Mo Mo B B B Mo Mo Mo Mo B Mo Mo B B B Mo Mo Mo Mo B Mo Mo B B B Mo Mo Mo Mo B Mo Mo B B B Mo Mo Mo Mo B Mo Mo B B B Mo Mo Mo Mo Ru Ru Ru Ru Ru Ru Ru Ru Ru Ru Ru Ru Ru Ru Ru Ru Ru Ru Ru Ru Ru Ru Ru Ru Ru Ru Ru Ru Ru Ru Ru Ru Ru Ru Ru Ru Ru Ru Ru Ru Ru Ru Ru Ru Ru Ru Ru Ru", "substrate_atoms": 60, "positions_from_the_learned_potential_A": [[6.28, 2.12, 7.33], [1.57, 3.59, 8.04], [1.57, 0.66, 8.04], [6.28, 5.46, 8.11], [6.28, 7.29, 8.11], [6.28, 2.12, 9.04], [1.57, 6.37, 9.46], [6.28, 8.5, 10.14], [6.28, 4.25, 10.14], [1.57, 2.13, 10.77], [6.28, 6.37, 11.31], [1.57, 7.84, 12.26], [1.57, 4.91, 12.26], [0.0, 1.17, 12.26], [0.0, 3.08, 12.26], [0.0, 6.38, 13.21], [1.57, 2.12, 13.73], [6.28, 4.26, 14.37], [6.28, 8.49, 14.36], [1.57, 6.38, 15.05], [6.28, 2.13, 15.52], [1.58, 3.62, 16.46], [1.57, 0.63, 16.47], [0.01, 5.44, 16.53], [0.01, 7.33, 16.54], [6.26, 2.13, 17.34], [1.57, 6.37, 17.99], [6.26, 8.49, 18.76], [0.01, 4.28, 18.66], [1.6, 2.15, 18.9], [3.14, 2.12, 7.33], [4.71, 3.59, 8.04], [4.71, 0.66, 8.04], [3.14, 5.46, 8.11], [3.14, 7.29, 8.11], [3.14, 2.12, 9.04], [4.71, 6.37, 9.46], [3.14, 8.5, 10.14], [3.14, 4.25, 10.14], [4.71, 2.13, 10.77], [3.14, 6.37, 11.31], [4.71, 7.84, 12.26], [4.71, 4.91, 12.26], [3.14, 1.17, 12.26], [3.14, 3.08, 12.26], [3.14, 6.38, 13.21], [4.71, 2.12, 13.73], [3.14, 4.26, 14.37], [3.14, 8.49, 14.36], [4.71, 6.37, 15.04], [3.15, 2.12, 15.51], [4.7, 3.63, 16.48], [4.73, 0.62, 16.45], [3.13, 5.42, 16.55], [3.14, 7.31, 16.53], [3.17, 2.1, 17.32], [4.72, 6.38, 17.94], [3.19, 8.47, 18.64], [3.14, 4.26, 18.75], [4.7, 2.1, 19.0], [0.58, 3.87, 31.07], [4.28, 3.52, 30.8], [3.84, 1.41, 29.14], [5.95, 3.14, 28.84], [3.98, 3.24, 27.09], [6.1, 4.96, 26.77], [5.7, 2.93, 25.09], [3.1, 2.51, 24.76], [5.85, 4.74, 23.07], [4.79, 2.2, 22.77], [2.83, 2.27, 21.11], [4.89, 4.01, 20.8], [5.29, 5.99, 31.07], [2.71, 5.64, 30.8], [2.26, 3.54, 29.14], [4.38, 5.27, 28.84], [2.41, 5.36, 27.09], [4.53, 7.08, 26.77], [4.12, 5.05, 25.08], [1.53, 4.64, 24.77], [4.28, 6.83, 22.94], [3.22, 4.34, 22.73], [1.23, 4.36, 21.0], [3.32, 6.19, 20.48], [3.72, 8.12, 31.07], [1.14, 7.77, 30.8], [0.69, 5.66, 29.14], [2.81, 7.39, 28.84], [0.84, 7.49, 27.09], [2.96, 0.71, 26.77], [2.56, 7.15, 25.04], [6.24, 6.75, 24.73], [2.7, 0.48, 23.04], [1.63, 6.44, 22.6], [5.97, 6.47, 20.64], [1.78, 8.25, 20.73], [2.15, 1.74, 31.07], [5.85, 1.39, 30.8], [5.41, 7.79, 29.14], [1.24, 1.02, 28.84], [5.55, 1.11, 27.09], [1.39, 2.83, 26.77], [0.98, 0.78, 25.08], [4.66, 0.35, 24.74], [1.14, 2.64, 23.11], [0.09, 0.04, 22.72], [4.41, 0.15, 21.02], [0.18, 1.85, 20.9]], "relaxed_positions_A": [[6.28, 2.12, 7.33], [1.57, 3.59, 8.04], [1.57, 0.66, 8.04], [6.28, 5.46, 8.11], [6.28, 7.29, 8.11], [6.28, 2.12, 9.04], [1.57, 6.37, 9.46], [6.28, 8.5, 10.14], [6.28, 4.25, 10.14], [1.57, 2.13, 10.77], [6.28, 6.37, 11.31], [1.57, 7.84, 12.26], [1.57, 4.91, 12.26], [0.0, 1.17, 12.26], [0.0, 3.08, 12.26], [0.0, 6.38, 13.21], [1.57, 2.12, 13.73], [6.28, 4.26, 14.37], [6.28, 8.49, 14.37], [1.57, 6.37, 15.05], [6.28, 2.13, 15.54], [1.57, 3.63, 16.47], [1.57, 0.62, 16.47], [0.01, 5.43, 16.54], [0.01, 7.33, 16.56], [6.27, 2.12, 17.36], [1.57, 6.38, 17.98], [6.26, 8.48, 18.78], [-0.01, 4.27, 18.71], [1.6, 2.13, 18.93], [3.14, 2.12, 7.33], [4.71, 3.59, 8.04], [4.71, 0.66, 8.04], [3.14, 5.46, 8.11], [3.14, 7.29, 8.11], [3.14, 2.12, 9.04], [4.71, 6.37, 9.46], [3.14, 8.5, 10.14], [3.14, 4.25, 10.14], [4.71, 2.13, 10.77], [3.14, 6.37, 11.31], [4.71, 7.84, 12.26], [4.71, 4.91, 12.26], [3.14, 1.17, 12.26], [3.14, 3.08, 12.26], [3.14, 6.38, 13.21], [4.71, 2.12, 13.73], [3.14, 4.26, 14.37], [3.14, 8.48, 14.37], [4.71, 6.37, 15.06], [3.14, 2.12, 15.53], [4.71, 3.62, 16.49], [4.72, 0.62, 16.47], [3.13, 5.41, 16.57], [3.13, 7.31, 16.54], [3.16, 2.12, 17.34], [4.72, 6.37, 17.98], [3.18, 8.47, 18.68], [3.13, 4.27, 18.78], [4.69, 2.1, 19.0], [0.58, 3.89, 31.11], [4.28, 3.55, 30.84], [3.84, 1.44, 29.18], [5.95, 3.17, 28.88], [3.99, 3.26, 27.13], [6.1, 4.98, 26.81], [5.7, 2.97, 25.12], [3.1, 2.53, 24.8], [5.85, 4.77, 23.12], [4.8, 2.22, 22.8], [2.86, 2.32, 21.14], [4.91, 4.03, 20.83], [5.29, 6.02, 31.11], [2.71, 5.67, 30.84], [2.27, 3.56, 29.18], [4.38, 5.29, 28.88], [2.42, 5.39, 27.13], [4.53, 7.11, 26.81], [4.13, 5.08, 25.11], [1.54, 4.67, 24.8], [4.28, 6.86, 22.97], [3.21, 4.35, 22.76], [1.26, 4.4, 21.0], [3.34, 6.22, 20.51], [3.72, 8.14, 31.11], [1.14, 7.8, 30.84], [0.7, 5.69, 29.18], [2.81, 7.42, 28.88], [0.84, 7.51, 27.13], [2.96, 0.73, 26.81], [2.56, 7.19, 25.08], [6.23, 6.77, 24.77], [2.7, 0.52, 23.06], [1.62, 6.45, 22.65], [5.95, 6.5, 20.65], [1.76, 8.24, 20.77], [2.15, 1.77, 31.11], [5.86, 1.42, 30.84], [5.41, 7.81, 29.18], [1.24, 1.04, 28.88], [5.56, 1.14, 27.13], [1.39, 2.86, 26.81], [0.98, 0.81, 25.11], [4.65, 0.37, 24.78], [1.15, 2.69, 23.13], [0.08, 0.06, 22.75], [4.41, 0.17, 21.01], [0.18, 1.85, 20.93]], "largest_force_eV_per_A": 0.038}, "run_times": ["structure search with the learned potential PET-MAD and D3 (108 atoms): 121 s on 16 vCPUs (AMD EPYC).", "r²SCAN+rVV10 relaxation of a slab in our DFT code, 7 runs (48 to 108 atoms): 50 to 548 s each on 16 vCPUs (AMD EPYC, Intel Xeon).", "r²SCAN+rVV10 single point of a slab in our DFT code, 7 runs (48 to 108 atoms): 42 to 342 s each on 16 vCPUs (Intel Xeon)."]}